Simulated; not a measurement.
{"formula": "Ti2Pd9Te", "space_group": "P4/mmm", "property": "relaxed structure and formation energy", "method": {"name": "r²SCAN", "program": "dft", "known_error": "On alloys and other crystals with few anions or none in our tests, it missed measured formation enthalpies by 0.05 eV per atom and volumes by 1.5% on average. Its competing phases and elements may have used any of our builds. Put on one zero, their energies agreed within 0.13 meV per atom in nine of ten, but about one magnetic run in fifty ended in another state."}, "notes": ["A learned potential took the relaxation's first steps, and DFT finished it. No distortion of lower symmetry was looked for, except any that an order of spins or orbitals brings, so the crystal may be unstable against one.", "The values with spin–orbit coupling rest on a further run, with no atom moved. All the others leave it out.", "The hull is built from a list of measured and predicted phases of these elements, in the same method. Most of those were relaxed by a learned potential and then loosely by DFT, which in a few left the potential's cell as it was.", "In our tests the cohesive energies of 22 transition metals missed by 0.4 eV per atom on average, and a compound carries its elements' errors in proportion.", "The states at the Fermi level are averaged over about 0.1 eV.", "A label such as Pd1 counts that element's sites, in the structure's order.", "Our list of phases has no other structure of this formula, so none was compared."], "structure": {"cell": {"a": 3.935, "c": 12.01}, "sites": [["Ti", "2g", 0, 0, 0.3368], ["Pd", "1c", 0.5, 0.5, 0], ["Pd", "2e", 0, 0.5, 0.5], ["Pd", "2h", 0.5, 0.5, 0.3414], ["Pd", "4i", 0, 0.5, 0.1844], ["Te", "1a", 0, 0, 0]], "relaxed_in": "r²SCAN", "before_relaxation": {"source": "a calculated one from the Alexandria database", "space_group": "P4/mmm", "cell": {"a": 3.97, "c": 12.067}, "sites": [["Ti", "2g", 0, 0, 0.3373], ["Pd", "1c", 0.5, 0.5, 0], ["Pd", "2e", 0, 0.5, 0.5], ["Pd", "2h", 0.5, 0.5, 0.3403], ["Pd", "4i", 0, 0.5, 0.1826], ["Te", "1a", 0, 0, 0]]}}, "values": {"formation_energy_eV_per_atom": -0.51, "energy_above_hull_meV_per_atom": 31, "cohesive_energy_eV_per_atom": 4.56, "band_gap_eV": 0.0, "states_at_fermi_level_per_eV_per_atom": 0.5, "unenhanced_sommerfeld_coefficient_mJ_per_K2_per_mol_of_atoms": 1.17, "density_g_per_cm3": 10.54, "volume_Å3_per_atom": 15.5, "magnetic_order": "none", "formation_energy_with_spin_orbit_eV_per_atom": -0.506, "band_gap_with_spin_orbit_eV": 0.0, "states_at_fermi_level_with_spin_orbit_per_eV_per_atom": 0.51, "dimensions_of_bonding": 3, "is_polar": false, "nearest_neighbours_Å": {"Ti–Pd": 2.69, "Pd–Pd": 2.73, "Pd–Te": 2.78}, "neighbours": {"Ti": "12 Pd (4 at 2.69 and 8 at 2.78 Å) [cuboctahedron]", "Pd1": "4 Te at 2.78 Å and 8 Pd at 2.96 Å", "Pd2": "8 Pd (4 at 2.74 and 4 at 2.78 Å) and 4 Ti at 2.78 Å [cuboctahedron]", "Pd3": "8 Pd (4 at 2.73 and 4 at 2.74 Å) and 4 Ti at 2.78 Å [cuboctahedron]", "Pd4": "2 Ti at 2.69 Å, 8 Pd (2 at 2.73, 4 at 2.78 and 2 at 2.96 Å) and 2 Te at 2.96 Å", "Te": "12 Pd (4 at 2.78 and 8 at 2.96 Å) [TePd₁₂ cuboctahedron]"}, "shortest_distances_of_other_pairs_Å": {"Ti–Ti": 3.92}, "lowest_mixture_of_other_formulas": [{"formula": "TiPd3", "space_group": "P6_3/mmc", "share_of_atoms": 0.417, "formation_energy_eV_per_atom": -0.658, "structure_is_from": "the Materials Project"}, {"formula": "TiPd5", "space_group": "Cmmm", "share_of_atoms": 0.375, "formation_energy_eV_per_atom": -0.491, "structure_is_by_analogy": true}, {"formula": "Pd3Te2", "space_group": "R32", "share_of_atoms": 0.208, "formation_energy_eV_per_atom": -0.398, "structure_is_from": "OQMD"}], "energy_above_that_mixture_meV_per_atom": 31}, "notes_on_the_results": {"notes": ["Through its 4 Te, Pd1 shares edges with 12 Pd, and corners with 20 Pd (Pd–Te–Pd 118 to 180°). Through its 2 Te, Pd4 shares edges with 3 Pd, and corners with 16 Pd (Pd–Te–Pd 56 to 180°). That count leaves out Ti.", "The formation energy is relative to ω-Ti (lower in r²SCAN than its usual form), fcc Pd (ferromagnetic in r²SCAN, unlike the real metal; the moments lower that metal by about 10 meV per Pd atom) and trigonal Te.", "No lower state came from starting with parallel or opposed spins."]}, "run_times": {"relaxation_and_ground_state": ["The learned potential PET-MAD, first guess at the structure, which DFT may not use (12 atoms): 9 s on 4 vCPUs (Intel Xeon).", "r²SCAN single point, 9 runs (12 atoms): from 18 s (196 k-points, light settings) to 37 s (486 k-points) on 4 vCPUs (Intel Xeon), summing to 3.9 min.", "r²SCAN single point, 3 runs (24 atoms, spin-polarised, light settings): from 15 s (98 k-points) to 55 s (128 k-points) on 16 vCPUs (Intel Xeon), summing to 95 s.", "r²SCAN relaxation (12 atoms, 196 k-points, 5 steps): 5 s on 16 vCPUs (AMD EPYC).", "r²SCAN single point with band energies (12 atoms, 256 k-points, bands at 126 k-points): 13 s on 16 vCPUs (Intel Xeon).", "r²SCAN single point with density of states (12 atoms, 128 k-points, 1,024-point k-mesh for the density of states): 17 s on 16 vCPUs (Intel Xeon).", "r²SCAN+SOC single point with density of states (12 atoms, 128 k-points, 1,024-point k-mesh for the density of states): 48 s on 16 vCPUs (Intel Xeon).", "Together these used 64 vCPU-minutes."]}}